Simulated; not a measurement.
{"material": "amorphous SiO₂/largely crystalline HfO₂ with an oxide layer of 75% Al and 25% Ba", "family": "dipole layers between amorphous silica and largely crystalline hafnia", "design": {"dopant": "Ba", "codopant": "Al", "share": 75}, "added_cations_1e14_per_cm2": {"Al": 5.44, "Ba": 1.81}, "method": "Learned potentials made this structure. NEP89 quenched the two films, and PET-MAD relaxed them, and then, with every mass set to 25 u, melted the middle of the stack at 5000 K, held it at 3200 K for 4.5 ps, cooled it to 1400 K in 9 ps and then to 100 K, and relaxed it. r²SCAN at 500 eV (PAW, Γ point, dipole correction) then relaxed it for up to 12 steps, towards 0.12 eV/Å. Atoms tagged 0 stayed where the potentials put them, and those tagged 2 moved as one body. The undoped stacks' and crystalline oxides' values were calculated beforehand in the DFT code, with the same PAW files. A threshold shift is the vacuum step of a blank, which is the same stack with a layer of HfO₂, less this stack's.", "check_against_measurements": "This method missed its check: for six elements, differences between mean shifts were 0.32 V off, where 0.25 was allowed and predicting no change gives 0.44. That supports a large change's direction, and not its size. The other quantities are unchecked. Measured with Al alone, in other stacks: +40 mV for each 10¹⁴/cm² (Suarez-Segovia et al., IEEE Electron Device Letters), and +0.12 V for 0.56 nm of its oxide (Zheng et al., IEEE Transactions on Electron Devices, 2022). No measured shift was compared for Ba.", "limits": "There is no silicon channel, gate metal or fixed charge, and the layer was put at the interface by hand. The potentials have no explicit long-range electrostatics. PET-MAD's energies favour large dipoles more than r²SCAN's do, so it probably exaggerates differences between layers. The slab's free faces can set its gap. The melt's height is fixed by an assumed volume for each oxide, which the added thickness mostly repeats.", "note": "This is one small glass. Its step scatters from glass to glass by 0.6 to 1.2 V, depending on the layer, so only the mean of many is a prediction. A state's shares are as the DFT code divides it among the atoms, and another division would give other shares.", "zero_of_the_shifts": "The blank only adds HfO₂ to HfO₂, which should shift nothing, yet its vacuum step lies 0.26 ± 0.05 V from that of the stack with no layer, for an unknown cause. So the zero of these shifts is unsure by about that much, and those from the blank were mostly more negative than the measured ones.", "threshold_shift_of_all_cells_V": {"mean": -0.43, "standard_error": 0.08, "cells": 127, "mean_from_the_stack_with_no_layer": -0.165}, "r2SCAN": {"vacuum_step_hafnia_less_silica_eV": -0.167, "slab_gap_eV": 4.378, "highest_filled_state_shares": {"Si": 0.04, "O": 0.94, "Hf": 0.0, "Al": 0.0, "Ba": 0.02}, "lowest_empty_state_shares": {"Si": 0.0, "O": 0.46, "Hf": 0.52, "Al": 0.01, "Ba": 0.0}, "threshold_shift_V": -0.23, "largest_force_left_eV_per_angstrom": 0.106, "dopants": {"Al": {"effective_coordination_number": 4.13, "oxygen_bond_angstrom": 1.783, "share_of_its_oxygens_on_Si": 0.36, "share_of_its_oxygens_on_Hf": 0.77}, "Ba": {"effective_coordination_number": 6.13, "oxygen_bond_angstrom": 2.78, "share_of_its_oxygens_on_Si": 0.54, "share_of_its_oxygens_on_Hf": 0.46}}, "Si_O_Si_bridges": 43, "oxygens_on_one_Si": 10, "O_O_bonds": 0}, "structure_from_the_learned_potentials": {"cell_angstrom": [10.5, 10.5, 30.0], "elements": "Si O O Si Si Si Si O O Si Si O Si O O O O O O Si O O Si O O O O Si O Si O Si O O O O O O Si O O O Si O Si O Si Si O Si O Si Si O O Si O O O O O O O Si O Si O O O O O O O O O O Hf O O O O O O Hf Hf O Hf Hf Hf Hf O Hf O O Hf Hf Hf O O O O O O Hf Hf O O O O O O O Hf O O Hf O O O O O Hf O Hf O O O O O O O Hf O Hf O Hf Hf O O O Hf O Hf Hf Al O Al O O O O Ba Al O O O Al Ba Al Al O O O", "tags": "1110011111001010100011011001101010001010101110000111001010011011011101011112112112111111121112112111212211211121221112212111221212211211211122111111111111111111111", "positions_angstrom": [[9.239, 9.887, 11.135], [5.996, 4.146, 13.553], [3.843, 7.621, 11.519], [3.596, 3.694, 6.743], [5.059, 10.08, 8.563], [9.286, 3.646, 12.056], [3.963, 5.866, 14.607], [8.775, 8.325, 11.11], [8.792, 4.592, 13.285], [3.449, 6.024, 11.525], [6.963, 6.134, 8.33], [6.933, 4.547, 8.621], [7.091, 0.28, 13.021], [4.485, 0.013, 5.352], [8.416, 2.888, 15.313], [4.47, 0.942, 7.867], [10.364, 10.076, 12.338], [0.477, 1.61, 8.01], [4.698, 9.013, 7.415], [1.615, 8.083, 7.202], [4.035, 2.275, 13.232], [10.281, 5.856, 9.459], [4.222, 6.594, 6.696], [0.182, 4.265, 11.542], [8.224, 3.633, 10.838], [10.227, 4.294, 7.352], [6.672, 10.283, 8.729], [4.512, 9.091, 11.281], [4.312, 4.913, 10.673], [5.058, 1.201, 6.349], [1.984, 5.941, 10.846], [3.952, 9.093, 5.951], [9.931, 10.458, 9.817], [4.401, 7.62, 5.415], [2.312, 8.982, 5.992], [0.42, 6.954, 7.129], [3.454, 5.59, 13.082], [8.428, 6.353, 7.628], [4.349, 3.462, 9.877], [5.656, 6.439, 7.438], [3.11, 7.05, 15.299], [4.059, 3.789, 8.29], [3.316, 1.436, 12.034], [3.456, 2.297, 10.651], [7.281, 3.285, 9.566], [4.502, 2.638, 5.899], [7.608, 0.792, 7.83], [0.862, 3.185, 7.827], [8.03, 2.126, 8.702], [7.247, 7.659, 11.114], [0.736, 3.536, 15.347], [0.86, 4.953, 10.265], [9.959, 5.845, 7.868], [2.048, 3.235, 6.727], [6.092, 8.784, 11.159], [10.395, 0.1, 8.264], [6.972, 6.924, 9.717], [1.39, 3.783, 9.254], [3.802, 5.15, 6.094], [4.171, 9.66, 9.804], [3.801, 10.352, 12.109], [8.996, 0.065, 7.401], [1.749, 1.425, 12.444], [5.555, 2.63, 13.708], [0.916, 9.347, 8.003], [0.302, 1.035, 12.97], [5.823, 2.799, 10.053], [5.508, 6.434, 14.632], [6.688, 1.162, 6.514], [9.692, 2.155, 12.589], [2.917, 7.122, 7.61], [7.25, 6.709, 12.395], [1.47, 0.813, 20.534], [3.886, 10.469, 20.343], [9.25, 7.513, 20.797], [6.818, 0.26, 24.648], [2.514, 3.041, 16.053], [1.195, 8.96, 15.642], [8.747, 6.036, 23.007], [1.693, 3.346, 19.96], [2.462, 10.235, 18.043], [10.012, 3.996, 22.266], [6.684, 8.342, 20.637], [8.345, 1.305, 19.006], [9.649, 4.707, 15.32], [9.438, 8.336, 17.415], [2.769, 1.54, 19.124], [5.697, 6.633, 19.726], [0.308, 2.345, 21.341], [5.345, 5.836, 23.517], [0.968, 8.582, 20.059], [5.66, 2.302, 21.676], [4.055, 2.523, 20.451], [3.658, 9.428, 23.475], [2.88, 8.568, 19.253], [10.419, 5.941, 21.746], [7.684, 7.614, 22.301], [4.887, 8.522, 18.857], [0.094, 5.585, 19.65], [1.679, 7.429, 17.922], [6.73, 4.838, 24.491], [3.901, 2.558, 17.672], [0.45, 7.537, 22.771], [5.578, 9.879, 23.457], [10.272, 7.473, 18.93], [7.08, 10.258, 18.238], [7.491, 2.703, 22.558], [6.222, 6.137, 21.685], [6.116, 4.539, 19.282], [3.467, 7.782, 21.028], [2.069, 2.499, 22.392], [0.283, 6.339, 15.435], [2.822, 0.571, 22.22], [6.143, 7.907, 23.627], [5.985, 9.74, 13.45], [5.922, 10.013, 19.891], [2.21, 4.559, 17.553], [6.463, 0.292, 21.84], [4.703, 4.123, 22.494], [9.25, 10.314, 19.979], [3.591, 6.568, 24.019], [3.072, 4.195, 21.318], [9.285, 4.661, 17.392], [1.125, 0.203, 16.496], [8.626, 9.294, 22.919], [9.97, 0.828, 22.363], [9.677, 2.739, 19.618], [8.982, 2.423, 24.597], [7.062, 8.6, 16.094], [1.918, 5.662, 21.985], [4.538, 1.314, 23.044], [0.485, 3.972, 18.404], [3.865, 5.382, 19.809], [8.26, 0.952, 23.478], [9.255, 0.454, 16.808], [10.253, 9.411, 21.576], [8.384, 4.079, 23.692], [6.343, 4.543, 16.698], [1.201, 2.063, 17.666], [6.601, 1.588, 19.942], [2.541, 7.695, 22.775], [1.536, 9.626, 22.523], [4.382, 4.546, 18.003], [6.539, 6.713, 16.452], [1.591, 7.301, 16.112], [7.566, 2.716, 17.765], [9.051, 1.289, 15.22], [7.928, 0.157, 11.613], [5.692, 2.076, 15.253], [2.611, 1.079, 15.581], [7.973, 6.022, 15.122], [9.31, 8.193, 14.22], [8.168, 9.469, 17.131], [8.168, 0.192, 14.251], [3.82, 4.472, 15.463], [4.851, 6.435, 17.55], [6.872, 2.947, 16.178], [4.552, 9.741, 15.36], [7.049, 5.512, 13.633], [7.526, 4.54, 18.154], [6.564, 1.788, 12.789], [0.169, 0.896, 14.601], [7.401, 6.438, 18.372]]}, "structure_after_r2SCAN": {"cell_angstrom": [10.5, 10.5, 30.0], "elements": "Si O O Si Si Si Si O O Si Si O Si O O O O O O Si O O Si O O O O Si O Si O Si O O O O O O Si O O O Si O Si O Si Si O Si O Si Si O O Si O O O O O O O Si O Si O O O O O O O O O O Hf O O O O O O Hf Hf O Hf Hf Hf Hf O Hf O O Hf Hf Hf O O O O O O Hf Hf O O O O O O O Hf O O Hf O O O O O Hf O Hf O O O O O O O Hf O Hf O Hf Hf O O O Hf O Hf Hf Al O Al O O O O Ba Al O O O Al Ba Al Al O O O", "tags": "1110011111001010100011011001101010001010101110000111001010011011011101011112112112111111121112112111212211211121221112212111221212211211211122111111111111111111111", "positions_angstrom": [[9.208, 9.912, 11.134], [5.968, 4.167, 13.549], [3.836, 7.648, 11.514], [3.596, 3.694, 6.743], [5.059, 10.08, 8.563], [9.267, 3.688, 12.052], [3.91, 5.899, 14.6], [8.744, 8.35, 11.111], [8.76, 4.628, 13.274], [3.447, 6.051, 11.512], [6.963, 6.134, 8.33], [6.933, 4.547, 8.621], [7.039, 0.302, 12.997], [4.485, 0.013, 5.352], [8.352, 2.908, 15.296], [4.47, 0.942, 7.867], [10.321, 10.11, 12.338], [0.477, 1.61, 8.01], [4.698, 9.013, 7.415], [1.615, 8.083, 7.202], [3.981, 2.325, 13.209], [10.28, 5.86, 9.455], [4.222, 6.594, 6.696], [0.172, 4.3, 11.546], [8.22, 3.66, 10.823], [10.227, 4.294, 7.352], [6.672, 10.283, 8.729], [4.51, 9.124, 11.287], [4.315, 4.934, 10.666], [5.058, 1.201, 6.349], [1.988, 5.956, 10.818], [3.952, 9.093, 5.951], [9.923, 10.46, 9.814], [4.401, 7.62, 5.415], [2.312, 8.982, 5.992], [0.42, 6.954, 7.129], [3.42, 5.624, 13.066], [8.428, 6.353, 7.628], [4.346, 3.479, 9.879], [5.656, 6.439, 7.438], [3.044, 7.088, 15.267], [4.059, 3.789, 8.29], [3.271, 1.47, 12.018], [3.43, 2.327, 10.633], [7.275, 3.286, 9.564], [4.502, 2.638, 5.899], [7.608, 0.792, 7.83], [0.862, 3.185, 7.827], [8.03, 2.126, 8.702], [7.229, 7.667, 11.11], [0.682, 3.561, 15.353], [0.859, 4.96, 10.262], [9.959, 5.845, 7.868], [2.048, 3.235, 6.727], [6.084, 8.797, 11.102], [10.395, 0.1, 8.264], [6.979, 6.909, 9.72], [1.39, 3.783, 9.254], [3.802, 5.15, 6.094], [4.163, 9.673, 9.798], [3.766, 10.393, 12.079], [8.996, 0.065, 7.401], [1.702, 1.449, 12.416], [5.505, 2.659, 13.697], [0.916, 9.347, 8.003], [0.258, 1.071, 12.966], [5.815, 2.804, 10.05], [5.455, 6.461, 14.632], [6.688, 1.162, 6.514], [9.656, 2.19, 12.565], [2.917, 7.122, 7.61], [7.205, 6.735, 12.398], [1.44, 0.844, 20.532], [3.838, 10.468, 20.322], [9.216, 7.536, 20.789], [6.789, 0.28, 24.642], [2.47, 3.066, 16.042], [1.148, 8.991, 15.639], [8.719, 6.057, 23.002], [1.654, 3.373, 19.955], [2.429, 10.265, 18.018], [9.983, 4.016, 22.26], [6.63, 8.356, 20.645], [8.302, 1.333, 19.001], [9.597, 4.73, 15.327], [9.391, 8.358, 17.414], [2.727, 1.564, 19.117], [5.646, 6.643, 19.741], [0.274, 2.37, 21.342], [5.317, 5.857, 23.511], [0.939, 8.613, 20.053], [5.627, 2.337, 21.675], [4.012, 2.519, 20.458], [3.63, 9.448, 23.47], [2.847, 8.614, 19.254], [10.39, 5.962, 21.745], [7.656, 7.635, 22.295], [4.849, 8.536, 18.848], [0.06, 5.613, 19.637], [1.642, 7.463, 17.913], [6.702, 4.858, 24.485], [3.844, 2.587, 17.659], [0.422, 7.558, 22.765], [5.549, 9.899, 23.451], [10.242, 7.503, 18.929], [7.045, 10.265, 18.251], [7.463, 2.723, 22.552], [6.202, 6.143, 21.678], [6.072, 4.557, 19.279], [3.449, 7.798, 21.024], [2.041, 2.52, 22.386], [0.231, 6.361, 15.448], [2.794, 0.592, 22.214], [6.115, 7.927, 23.622], [5.928, 9.739, 13.372], [5.888, 10.024, 19.896], [2.166, 4.575, 17.556], [6.435, 0.312, 21.834], [4.675, 4.144, 22.488], [9.215, 10.35, 19.98], [3.563, 6.588, 24.013], [3.031, 4.206, 21.329], [9.231, 4.669, 17.388], [1.076, 0.235, 16.492], [8.598, 9.314, 22.913], [9.942, 0.848, 22.357], [9.638, 2.759, 19.616], [8.954, 2.444, 24.591], [7.008, 8.633, 16.093], [1.89, 5.683, 21.979], [4.51, 1.334, 23.038], [0.439, 3.994, 18.408], [3.832, 5.39, 19.822], [8.232, 0.972, 23.472], [9.204, 0.473, 16.798], [10.226, 9.436, 21.582], [8.356, 4.099, 23.686], [6.298, 4.57, 16.691], [1.157, 2.089, 17.653], [6.571, 1.611, 19.942], [2.513, 7.715, 22.769], [1.508, 9.647, 22.518], [4.326, 4.576, 18.004], [6.494, 6.745, 16.466], [1.538, 7.331, 16.113], [7.507, 2.73, 17.752], [8.992, 1.309, 15.214], [7.897, 0.192, 11.596], [5.63, 2.099, 15.237], [2.554, 1.105, 15.555], [7.924, 6.053, 15.123], [9.294, 8.212, 14.222], [8.124, 9.488, 17.135], [8.098, 0.22, 14.239], [3.76, 4.503, 15.44], [4.788, 6.456, 17.536], [6.811, 2.972, 16.168], [4.469, 9.731, 15.297], [6.996, 5.549, 13.65], [7.473, 4.554, 18.15], [6.487, 1.798, 12.764], [0.112, 0.929, 14.589], [7.356, 6.456, 18.364]]}, "run_times": ["melt and quench of 2 cells with the learned potential PET-MAD, 64 runs (163 atoms): 2,420 to 5,878 s each on 4 vCPUs (AMD EPYC, Intel Xeon).", "r²SCAN relaxation, 127 runs (163 atoms): 106 to 1,000 s each on 16 vCPUs (AMD EPYC, Intel Xeon).", "HSE06 single point, 4 runs (163 atoms): 404 to 1,352 s each on 16 vCPUs (AMD EPYC, Intel Xeon)."]}